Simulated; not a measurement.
{"formula": "Hf3O3N2", "space_group": "Cmcm", "property": "point defect", "of": {"defect": "Cr on Hf's site", "site": ["Hf", "8f", 0, 0.1438, 0.5571]}, "method": {"name": "HSE06 supercell at one k-point, with the atoms held where r²SCAN left them after a search in PBEsol, and corrected for its size", "program": "VASP 6.6.1, with our DFT code for the band gap and the permittivities, and pydefect 0.10.1 for the correction", "known_error": "Twelve levels of V to Ni in five semiconductors, none an oxide or halide, lay 0.2 eV too near the valence band on average and up to 0.75."}, "notes": ["Where Cr has a partly filled d or f shell, its levels are less sure, since its structures and spins come from semilocal functionals, and a hybrid too can misplace such a shell.", "Only the nearest neighbours are listed, so longer bonds may be left out.", "The remaining notes are on the crystal's structure and ground state.", "The gap in r²SCAN is typically 20 to 30% too narrow, by our tests."], "caution": "Some of these results are doubtful; see the notes after them.", "structure": {"cell": {"a": 4.031, "b": 10.51, "c": 10.535}, "sites": [["Hf", "4c", 0, 0.1918, 0.25], ["Hf", "8f", 0, 0.1438, 0.5571], ["O", "4c", 0, 0.7519, 0.25], ["O", "8f", 0, 0.0436, 0.116], ["N", "8f", 0, 0.3008, 0.0789]], "relaxed_in": "r²SCAN", "starting_structure": "a calculated one from the Materials Project"}, "values": {"host_band_gap_eV": 4.58, "stable_charges": [2, 1, 0, -1, -2], "transition_levels": [{"charges": "+2/+1", "above_valence_band_eV": 0.43, "below_conduction_band_eV": 4.15}, {"charges": "+1/0", "above_valence_band_eV": 0.79, "below_conduction_band_eV": 3.79}, {"charges": "0/-1", "above_valence_band_eV": 1.42, "below_conduction_band_eV": 3.16}, {"charges": "-1/-2", "above_valence_band_eV": 3.43, "below_conduction_band_eV": 1.15}]}, "ground_state": {"method": "r²SCAN", "program": "our DFT code", "energy_above_hull_meV_per_atom": 25, "magnetic_order": "none"}, "notes_on_the_results": {"notes": ["Charges from +2 to −2 were calculated, in a supercell of 80 atoms whose images lie 10.5 Å apart. There, at one mean-value k-point, away from Γ, VASP relaxed 28 defect structures with PBEsol, and then, with r²SCAN, the best at each charge that the defect held. A relaxation stops, often at its first step in the second functional, once it is predicted to gain under 4 meV more in the first or 8 meV in the second, and that gain is counted. One that runs out of steps may have up to 50 meV left. The size correction (after Kumagai and Oba) uses a static permittivity of 12 to 22 by axis. Of two sites it is on the one that is lowest at a charge of +2, by 1.26 eV in PBEsol. Its other charges were started only there, and on another site its levels may differ.", "VASP then ran HSE06 on five of the defect's structures and on the perfect cell, with the atoms held. Those are the states that were stable in r²SCAN or might become so, with any other spin that lay lowest in PBEsol but that neither of the two could hold, and the hybrid hasn't tested any other charge. The valence-band top is the perfect cell's highest level, moved by r²SCAN's step from its k-point to the true top, and the gap of 4.6 eV is HSE06's by our DFT code. These values leave out spin–orbit coupling, which hardly changes the ground state's gap.", "As the Fermi level rises through the gap, the defect's charge goes from +2 to +1, then 0, then −1, then −2. (+2/+1) lies 0.43 eV above the valence-band top and 4.15 eV below the conduction-band bottom. (+1/0) lies 0.79 eV above the valence-band top and 3.79 eV below the conduction-band bottom. (0/−1) lies 1.42 eV above the valence-band top and 3.16 eV below the conduction-band bottom. (−1/−2) lies 3.43 eV above the valence-band top and 1.15 eV below the conduction-band bottom.", "Counting from the valence-band top, the study from r²SCAN's energies, in the same gap, has (+2/+1) at 0.76 eV; (+1/0) at 1.18 eV; (0/−1) at 1.74 eV; (−1/−2) at 3.60 eV.", "At a charge of +2, it has 3 N at 1.76 Å and 1 O at 1.79 Å, where Hf had 3 O at 2.06 to 2.31 Å and 3 N at 2.11 to 2.19 Å (of which 2 O are now 2.46 to 3.00 Å away), and lies 0.5 Å off the site. At a charge of +1, with one unpaired electron and 81% of the atoms' spin on one Cr, it has 3 N at 1.82 to 1.92 Å and 2 O at 1.84 to 2.22 Å, where Hf had 3 O at 2.06 to 2.31 Å and 3 N at 2.11 to 2.19 Å (of which 1 O is now 2.85 Å away), and lies 0.3 Å off the site. At a charge of 0, with two unpaired electrons and 90% of the atoms' spin on one Cr, it has 2 O at 1.83 to 2.10 Å and 3 N at 1.96 to 2.03 Å, where Hf had 3 O at 2.06 to 2.31 Å and 3 N at 2.11 to 2.19 Å (of which 1 O is now 2.75 Å away). At a charge of −1, with three unpaired electrons and 96% of the atoms' spin on one Cr, it has 3 O at 1.98 to 2.46 Å and 3 N at 2.09 Å, where Hf had 3 O at 2.06 to 2.31 Å and 3 N at 2.11 to 2.19 Å. At a charge of −2, with four unpaired electrons and 95% of the atoms' spin on one Cr, it has 2 O at 2.10 to 2.22 Å and 3 N at 2.14 Å, where Hf had 3 O at 2.06 to 2.31 Å and 3 N at 2.11 to 2.19 Å (of which 1 O is now 2.79 Å away).", "At a charge of +2, HSE06 leaves a force of 0.8 eV/Å, net of any in the perfect cell, on an atom, so that state might gain up to some tenths of an eV by relaxing.", "HSE06 often makes so wide a gap too narrow, by a few tenths of an eV or, in the widest, by over 2 eV, so levels may lie further from one edge or both than is given, and one just inside the true gap may be missed.", "The remaining notes are on the crystal's structure and ground state.", "The crystal lies 25 meV per atom above another structure of this formula, one from our own calculations in space group Cmc2_1."]}, "run_times": {"this_property": ["Our DFT code, r²SCAN single point (16 atoms, 48 k-points): 7 s on 4 vCPUs (Intel Xeon).", "Our DFT code, HSE06 single point with band energies (16 atoms, 24 k-points, bands at 3 k-points): 56 s on 16 vCPUs (Intel Xeon).", "Our DFT code, r²SCAN single point with band energies (16 atoms, 96 k-points, bands at 4 k-points): 12 s on 4 vCPUs (Intel Xeon 6975P-C).", "Our DFT code, r²SCAN DFPT Γ-point phonons, permittivity and Born charges with their ground state (16 atoms, 48 k-points, further k-points of its own for the field's response): 60 s on 16 vCPUs (AMD EPYC).", "pydefect, finite-size charge corrections, 29 runs: 2 to 4 s each on 4 vCPUs, summing to 79 s.", "Its runs, timed or not, include those on the perfect crystal, and the semilocal search for the defect's structures."]}}